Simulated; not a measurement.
{"formula": "Tl6RuO6", "space_group": "R-3", "property": "magnetic ordering temperature, exchange couplings and magnons", "method": {"name": "r²SCAN linear response, with a classical Monte Carlo", "program": "The DFT code and UppASD 6.0.2"}, "notes": ["These values belong to the calculated collinear order, which may well not be the real one, and another order would have others.", "The spins are turned slightly, with all the electrons free to relax, and the energy is mapped on E = −Σ J e·e over pairs of unit vectors, so a positive J favours parallel spins.", "The Curie–Weiss temperature is much rougher than an ordering temperature, and can have the wrong sign where couplings compete.", "A coupling's neighbours are the number of such pairs that an atom of its first site has, on average.", "The values leave out spin–orbit coupling.", "The remaining notes are on the crystal's structure and ground state.", "Without a U, r²SCAN can turn an insulating oxide or halide with moments into a metal.", "The magnetic orders were compared without spin–orbit coupling, which is strong on Ru, and can change which is lowest.", "r²SCAN can give a metal moments that are too large, or that the real one lacks, and can choose the wrong order."], "caution": "Some of these results are doubtful; see the notes after them.", "structure": {"cell": {"a": 9.461, "c": 9.144}, "sites": [["Tl", "18f", 0.1836, 0.2375, 0.6713], ["Ru", "3a", 0, 0, 0], ["O", "18f", -0.0123, 0.1625, 0.8783]], "relaxed_in": "r²SCAN", "starting_structure": "a calculated one from the Open Quantum Materials Database"}, "values": {"curie_temperature_K": 341, "mean_field_temperature_K": 426, "curie_weiss_temperature_K": 426, "model_keeps_the_order": true, "magnon_bandwidth_meV": 171, "spin_wave_stiffness_meV_Å2": 912, "exchange_stiffness_pJ_per_m": 3.1, "mean_spins_with_what_they_induce_μB": {"Ru": 2.0}, "chief_couplings": [{"pair": "Ru–Ru", "distance_Å": 6.26, "neighbours": 6, "J_meV": 12.0}, {"pair": "Ru–Ru", "distance_Å": 8.19, "neighbours": 6, "J_meV": 2.6}, {"pair": "Ru–Ru", "distance_Å": 9.14, "neighbours": 2, "J_meV": 6.9}, {"pair": "Ru–Ru", "distance_Å": 9.46, "neighbours": 6, "J_meV": 1.8}]}, "ground_state": {"method": "r²SCAN", "program": "dft", "energy_above_hull_meV_per_atom": 0, "magnetic_order": "ferromagnetic"}, "notes_on_the_results": {"notes": ["An oxide or a halide without a gap is often a false metal, whose couplings can be far from the real crystal's.", "In this calculation it is a metal.", "All of one atom's couplings add up to: Ru +110 meV. The model fades them out between 12 and 24 Å, and each sum is of the faded ones, though the chief couplings are given whole.", "In the model this order is stable against every small turn, so no spiral, canting or other order lies lower.", "The magnons are from linear spin-wave theory without anisotropy. The higher magnons would be broadened by the electrons' spin flips.", "The response is on a k-mesh of 432 points, with a smearing of 0.1 eV.", "A metal's distant couplings converge slowly. In our test on 142 metals of up to 16 atoms, by the force theorem, a k-mesh 1.5 times as fine, with the couplings faded out by 36 Å, changed the mean-field temperature by a median 1%. It changed those stiffnesses and magnon speeds that we would give as values by a median 3%, and one in ten by over 14%, and it reversed the order's stability against small turns in 9 of the metals.", "The remaining notes are on the crystal's structure and ground state.", "The crystal's relaxation moved far from the starting structure.", "The Ru ions lie on a symmetry axis and, by a rough count from the net moment, may have their d level partly filled. Uniform strains that split it led to no clearly lower state, but no run started from a Jahn–Teller distortion that alternates from ion to ion. So r²SCAN could have missed a gap that needs such a distortion, or an order of the orbitals or charges."]}, "run_times": {"this_property": ["r²SCAN single point (13 atoms, 81 k-points, spin-polarised, light settings): 16 s on 4 vCPUs (Intel Xeon).", "r²SCAN single point with exchange couplings (13 atoms, 432 k-points, spin-polarised): 4.4 min on 8 vCPUs (Intel Xeon).", "UppASD, classical Heisenberg Monte Carlo temperature scan with the model's ground state and spin waves (1 spin and 113 couplings per cell, supercells of some thousands of spins): 2.4 min on 2 vCPUs (Intel Xeon).", "Together these used 41 vCPU-minutes."]}}